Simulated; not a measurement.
{"material": "amorphous SiO₂/largely crystalline HfO₂ with an oxide layer of 50% La and 50% Mo", "family": "dipole layers between amorphous silica and largely crystalline hafnia", "design": {"dopant": "La", "codopant": "Mo", "share": 50}, "added_cations_1e14_per_cm2": {"La": 3.63, "Mo": 3.63}, "method": "Learned potentials made this structure. NEP89 quenched the two films, and PET-MAD relaxed them, and then, with every mass set to 25 u, melted the middle of the stack at 5000 K, held it at 3200 K for 4.5 ps, cooled it to 1400 K in 9 ps and then to 100 K, and relaxed it. r²SCAN in our DFT code at 500 eV (PAW, Γ point, dipole correction) then relaxed it for up to 12 steps, towards 0.12 eV/Å. Atoms tagged 0 stayed where the potentials put them, and those tagged 2 moved as one body. The undoped stacks' and crystalline oxides' values were calculated beforehand in our DFT code, with the same PAW files. A threshold shift is the vacuum step of a blank, which is the same stack with a layer of HfO₂, less this stack's.", "check_against_measurements": {"summary": "This method missed its check against measured shifts twice. At first, against the stack with no layer, only three of La, Al, Y, Mg and Sc had the right sign, where four were asked. The blank was brought in after that, and Ti, Ta, Sr and three lanthanides were tried, the last with Y standing in for them in the melt. Differences between layers were then 0.32 V off (root mean square), where 0.25 was allowed and predicting no change gives 0.44. Against the blank, ten of the 11 shifts were too negative, and two of the three measured as positive weren't reproduced. The most negative shift was about twice the largest reported for it, and for the four new elements with negative measured shifts, differences were no better than predicting none. So the check supports a large change's direction, and not its size. Most measured doses are unknown, and two values are inferred from abstracts. The other elements, and the gap, thickness and energy, are unchecked.", "properties": {"threshold shift": {"bar": "missed, with differences between layers 0.32 V off, where 0.25 was allowed and predicting no change gives 0.44, and two of three measured positive shifts not reproduced", "least_change_taken_as_resolved": "0.75 V"}}}, "limits": "There is no silicon channel, gate metal or fixed charge, and the layer was put at the interface by hand. The potentials have no explicit long-range electrostatics. PET-MAD's energies favour large dipoles more than r²SCAN's do, so it probably exaggerates differences between layers. The slab's free faces can set its gap. The melt's height is fixed by an assumed volume for each oxide, which the added thickness mostly repeats.", "zero_of_the_shifts": "The blank only adds HfO₂ to HfO₂, which should shift nothing, yet its vacuum step lies 0.26 ± 0.05 V from that of the stack with no layer, for an unknown cause. So the zero of these shifts is unsure by about that much, and those from the blank were mostly more negative than the measured ones.", "cells": 127, "threshold_shift_V": {"mean": -0.446, "standard_error": 0.066}, "added_thickness_angstrom": {"mean": 3.736, "standard_error": 0.026}, "slab_gap_r2SCAN_plus_HSE06_opening_eV": {"mean": 3.537, "standard_error": 0.045}, "energy_per_cation_from_crystalline_oxide_eV": {"mean": -0.535, "standard_error": 0.036}, "single_cells_shifts_V": [-0.6, -1.77, 0.22, -0.08, -0.73, 0.67, -0.62, -1.04, -0.04, -1.44, -0.11, -1.37, -0.63, -1.24, 0.34, 0.11, -0.04, -0.87, -0.96, -0.59, -0.18, 0.05, -0.48, 0.38, 0.54, -0.13, -0.9, -0.33, -0.27, -0.77, -0.81, -0.82, -0.03, -1.76, -0.51, -0.85, -0.76, 0.49, -0.45, -0.26, 0.89, -0.16, -0.69, -1.13, -0.34, 0.52, 1.26, -0.92, 0.32, 0.5, -2.04, -0.27, -0.39, -0.72, 0.49, -1.1, 0.29, 0.01, -0.02, -0.96, -0.76, -1.6, -0.88, -0.47, 0.17, -1.6, -0.2, -0.0, -0.73, -0.07, 0.26, 1.56, -1.09, -0.84, -1.4, -0.98, -1.19, -0.49, -1.47, -0.69, -1.5, -0.71, -0.21, -1.15, -2.13, 0.87, -0.11, -1.36, 0.89, 0.01, -1.02, 1.18, -0.57, 0.27, 0.59, 0.14, -1.36, -0.7, -0.94, -1.01, -1.03, -0.53, -0.68, 0.95, -0.99, -0.26, -0.12, -0.18, -1.92, 0.2, -1.31, -1.56, -0.48, -0.34, -0.25, 0.03, -1.44, 0.51, 0.78, 0.15, 0.49, 0.48, -1.51, -1.3, -1.18, -0.54, -0.16], "report": "Means over 127 cells, each ± its standard error. Of its oxygens, 30% also bind Si and 45% Hf. Its depths have a standard deviation of 2.2 Å.\nMo: effective coordination number 4.1, with Mo–O bonds of 1.79 Å. Of its oxygens, 14% also bind Si and 42% Hf. Its depths have a standard deviation of 1.6 Å.\nAgainst the stack with no layer, Si–O–Si bridges change by +0.1 ± 0.2 a cell, and oxygens on just one Si by −0.1 ± 0.4. Against the blank, whose HfO₂ itself opens about two bridges, they change by +2.1 ± 0.2 and −4.2 ± 0.4.\nThickness added to the stack with no layer: +3.74 ± 0.03 Å. The melt was held 3.60 Å taller, by an assumed 49.6 Å³ for each added cation with its oxygen, so this thickness mostly repeats an input.\nGap of the whole slab: 3.54 ± 0.04 eV, against 5.09 in the blank. It is r²SCAN's mean of 2.47 eV, plus the 1.06 eV that HSE06 adds in 4 of the cells.\nIn r²SCAN the highest filled state lies 95% on O, with 40% in the two unmelted outer layers. In r²SCAN the lowest empty state lies 57% on Mo, 38% on O, with 0% in the two unmelted outer layers. A state's shares are as our DFT code divides it among the atoms, and another division would give other shares.\nEnergy to take in a cation from La₂O₃ (space group 164, relaxed in r²SCAN in VASP) and MoO₃ (space group 52, relaxed in r²SCAN in VASP): −0.53 ± 0.04 eV. It includes what the fast quench leaves in the glass.\nr²SCAN's root mean square force on the melted atoms was 0.20 eV/Å before it relaxed them. The largest force left in a cell has a median of 0.12 eV/Å, and is at most 2.56.", "run_times": ["melt and quench of 2 cells with the learned potential PET-MAD, 64 runs (170 atoms): 2,538 to 6,444 s each on 4 vCPUs (AMD EPYC, Intel Xeon).", "r²SCAN relaxation in our DFT code, 128 runs (170 atoms): 143 to 1,009 s each on 16 vCPUs (AMD EPYC, Intel Xeon).", "HSE06 single point in our DFT code, 4 runs (170 atoms): 505 to 1,265 s each on 16 vCPUs (AMD EPYC, Intel Xeon)."]}